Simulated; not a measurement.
{"formula": "TaRuAs", "space_group": "F-43m", "property": "point defect", "of": {"defect": "C on As's site"}, "method": {"name": "r²SCAN supercell at one k-point, searched from several starting structures in PBEsol, corrected for its size, and set against HSE06's band edges", "program": "VASP 6.6.1, with our DFT code for the band edges and the permittivity, and pydefect 0.10.1 for the correction", "known_error": "Twenty-four acceptors' levels were 0.26 eV from measured ones on average, and mostly too deep; formation energies were 0.5 eV off for Schottky and Frenkel pairs, nearly all in halides, and a like calculation of neutral oxygen vacancies was 0.8 eV off."}, "notes": ["Charges from +1 to −1 were calculated, in a supercell of 48 atoms whose images lie 10.3 Å apart. There, at one mean-value k-point, away from Γ, VASP relaxed nine defect structures with PBEsol, and then, with r²SCAN, the best at each charge that the defect held. A relaxation stops, often at its first step in the second functional, once it is predicted to gain under 4 meV more in the first or 8 meV in the second, and that gain is counted. One that runs out of steps may have up to 50 meV left. The size correction (after Kumagai and Oba) uses a static permittivity of 29.", "This method has missed carriers that trap themselves on low-spin Co in its oxides, so it may miss one on Ru here, and a level near a band edge may in truth be deeper."], "caution": "Some of these results are doubtful; see the notes after them.", "structure": {"cell": {"a": 5.934}, "sites": [["Ta", "4a", 0, 0, 0], ["Ru", "4c", 0.25, 0.25, 0.25], ["As", "4b", 0.5, 0.5, 0.5]], "relaxed_in": "r²SCAN", "starting_structure": "a calculated one from the Alexandria database"}, "values": {"host_band_gap_eV": 1.33, "stable_charges": [1, -1], "further_charges_may_be_stable": true, "transition_levels": [{"charges": "+1/-1", "above_valence_band_eV": null, "below_conduction_band_eV": null}], "formation_energy_with_fermi_level_at_valence_band_top_eV": {"+1": null, "0": 5.57, "-1": 5.9}, "formation_energy_with_fermi_level_in_mid_gap_eV": 5.23, "growth_for_these_energies": {"favours_the_defect": "most", "chemical_potentials_from_elements_at_0_K_eV": {"C": -0.65, "As": -0.56}, "in_equilibrium_with": ["solid RuAs₂ from the Materials Project", "solid Ta₆C₅ (structure by analogy)", "solid Ta₂Ru₅As (structure by analogy)"]}, "capture_of_a_carrier": {"charge_before": 0, "captures": "electron", "zero_phonon_line_eV": 1.0, "relaxation_energy_eV": 0.3, "mean_phonon_energy_meV": 22, "huang_rhys_factor": 13.8, "classical_barrier_to_nonradiative_capture_eV": 0.4, "emission_peak_if_radiative_eV": 0.7, "emission_width_at_300_K_eV": 0.3}}, "ground_state": {"method": "r²SCAN", "program": "our DFT code", "energy_above_hull_meV_per_atom": 0, "magnetic_order": "none"}, "notes_on_the_results": {"notes": ["Aligned by the mean electrostatic potential, HSE06's valence-band top lies 0.28 eV below r²SCAN's, and its conduction-band bottom 0.18 eV above r²SCAN's, whose gap is 0.87 eV with the supercell's settings. These values leave out spin–orbit coupling, which narrows the ground state's gap by 0.02 eV. Unless it is said below, a deep level stays put while those edges move, so its depth changes by that edge's shift.", "At a charge of −1, it has 4 Ru at 2.53 Å and 6 Ta at 2.89 to 2.92 Å, where As had 4 Ru at 2.57 Å and 6 Ta at 2.97 Å. At a charge of +1, it has 3 Ru at 2.27 to 2.31 Å and 3 Ta at 2.55 to 2.60 Å, where As had 4 Ru at 2.57 Å and 6 Ta at 2.97 Å (of which 3 Ta are now 3.43 to 3.54 Å away and 1 Ru is now 3.35 Å away), and lies 0.7 Å off the site.", "At a charge of 0 the defect can capture an electron from the conduction-band bottom, which frees 1.00 eV. The atoms then move, by 3.1 amu^½ Å in mass-weighted distance, and give 0.30 eV to phonons, so the emission peaks at 0.70 eV. Of that relaxation, 0.04 eV is the correction for the cell's size, mostly for the ions' polarisation beyond it. The motion and its forces are only those within the cell. By the forces that set off that motion, the phonons' mean energy is 22 meV, and so the Huang–Rhys factor is 14. That makes the band 0.19 eV wide at half its height in the cold, and 0.30 eV at 300 K. The two states' parabolas cross 0.40 eV up, which is the classical barrier to capture without light. Any error in HSE06's gap passes into these energies. This capture is at the level (0/−1), 0.33 eV above the valence-band top and 1.00 eV below the conduction-band bottom. That isn't among the levels above, since the state at a charge of 0 misses being stable by 0.01 eV where it comes nearest. In that state, with one unpaired electron, it has 3 Ru at 2.32 to 2.35 Å and 3 Ta at 2.59 Å, where As had 4 Ru at 2.57 Å and 6 Ta at 2.97 Å (of which 3 Ta are now 3.38 to 3.41 Å away and 1 Ru is now 3.30 Å away), and lies 0.7 Å off the site. Stiff modes rule the phonons' mean energy, so the Huang–Rhys factor is a lower bound. In our tests in GaN, this method's emission peaks were 0.15 to 0.9 eV too low.", "These numbers aren't settled, and are only for information. With the Fermi level at the valence-band top, the formation energy came out at 5.21 eV at a charge of +1. Counted from the valence-band top, the runs put the level (+1/−1) at 0.34 eV.", "The energy at a charge of +1 and the levels beside it aren't settled, since they turn on whether one of its orbitals shifts with a band edge from r²SCAN to HSE06. Only the nearest neighbours are listed, so longer bonds may be left out.", "The remaining notes are on the crystal's structure and ground state.", "At its size, the gap in r²SCAN is typically 20 to 40% too narrow, by our tests, and can be under half the real one."]}, "run_times": {"this_property": ["Our DFT code, r²SCAN single point (3 atoms, 6×6×6 k-mesh): 5 s on 4 vCPUs (Intel Xeon).", "Our DFT code, HSE06 single point with band energies (3 atoms, 7×7×7 k-mesh, bands at 4 k-points): 38 s on 16 vCPUs (AMD EPYC).", "Our DFT code, r²SCAN single point with band energies (3 atoms, 7×7×7 k-mesh, bands at 4 k-points): 4 s on 4 vCPUs (AMD EPYC).", "Our DFT code, r²SCAN DFPT Γ-point phonons, permittivity and Born charges with their ground state (3 atoms, 432 k-points, further k-points of its own for the field's response): 23 s on 4 vCPUs (AMD EPYC).", "pydefect, finite-size charge corrections, 10 runs: 2 to 3 s each on 4 vCPUs (AMD EPYC), summing to 29 s.", "Its runs, timed or not, include those on the perfect crystal, and any on an element, but not those behind its hull of competing phases."]}}